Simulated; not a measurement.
{"formula": "KNaTe", "space_group": "Pnma", "property": "point defect", "of": {"defect": "interstitial Te"}, "method": {"name": "r²SCAN+rVV10 supercell at one k-point, searched from several starting structures in PBEsol, corrected for its size, and set against HSE06's band edges", "program": "VASP 6.6.1, with our DFT code for the band edges and the permittivity, and pydefect 0.10.1 for the correction", "known_error": "This sort of defect wasn't checked systematically, but donors' levels deeper than 0.1 eV were 0.4 eV from measured ones on average, and anion vacancies' 0.6 eV; formation energies were 0.5 eV off for Schottky and Frenkel pairs, nearly all in halides, and a like calculation of neutral oxygen vacancies was 0.8 eV off."}, "notes": ["Charges from +2 to −2 were calculated, in a supercell of 48 atoms whose images lie 12.5 Å apart. There, at one k-point, VASP relaxed 16 defect structures with PBEsol, and then, with r²SCAN+rVV10, the best at each charge that the defect held. A relaxation stops, often at its first step in the second functional, once it is predicted to gain under 4 meV more in the first or 8 meV in the second, and that gain is counted. One that runs out of steps may have up to 50 meV left. The size correction (after Kumagai and Oba) uses a static permittivity of 7.4 to 8.1 by axis.", "The remaining notes are on the crystal's structure and ground state.", "The gap in r²SCAN+rVV10 is typically 20 to 30% too narrow, by our tests.", "With spin–orbit coupling a gap in r²SCAN+rVV10 is usually too narrow, so it needn't be nearer the real one than the gap without."], "caution": "Some of these results are doubtful; see the notes after them.", "structure": {"cell": {"a": 8.491, "b": 5.106, "c": 9.186}, "sites": [["K", "4c", 0.0113, 0.25, 0.1892], ["Na", "4c", 0.1473, 0.25, 0.5747], ["Te", "4c", 0.2767, 0.25, 0.8952]], "relaxed_in": "r²SCAN+rVV10", "starting_structure": "a measured one from the Crystallography Open Database"}, "values": {"host_band_gap_eV": 2.89, "stable_charges": [2, 1, 0, -2], "transition_levels": [{"charges": "+2/+1", "above_valence_band_eV": 0.04, "below_conduction_band_eV": 2.85}, {"charges": "+1/0", "above_valence_band_eV": 0.43, "below_conduction_band_eV": 2.46}, {"charges": "0/-2", "above_valence_band_eV": 2.57, "below_conduction_band_eV": 0.33}], "formation_energy_with_fermi_level_at_valence_band_top_eV": {"+2": 0.9, "+1": 0.94, "0": 1.38, "-1": 4.16, "-2": 6.51}, "formation_energy_with_fermi_level_in_mid_gap_eV": 1.38, "growth_for_these_energies": {"favours_the_defect": "most", "chemical_potentials_from_elements_at_0_K_eV": {"Te": -0.18}, "in_equilibrium_with": ["solid Na₂Te from the Materials Project", "solid K₂Te₃ from the Materials Project"]}, "opposite_growth": {"chemical_potentials_from_elements_at_0_K_eV": {"Te": -3.62}, "in_equilibrium_with": ["elemental K", "elemental Na"], "adds_to_formation_energy_eV": 3.44}, "unpaired_electrons": {"+2": 0, "+1": 1, "0": 0, "-2": 0}, "capture_of_a_carrier": {"charge_before": -2, "captures": "hole", "zero_phonon_line_eV": 2.35, "relaxation_energy_eV": 0.74, "mean_phonon_energy_meV": null, "huang_rhys_factor": null, "classical_barrier_to_nonradiative_capture_eV": null, "emission_peak_if_radiative_eV": 1.61, "emission_width_at_300_K_eV": 0.47}}, "ground_state": {"method": "r²SCAN+rVV10", "program": "our DFT code", "energy_above_hull_meV_per_atom": 0, "magnetic_order": "none"}, "notes_on_the_results": {"notes": ["Aligned by the mean electrostatic potential, HSE06's valence-band top lies 0.27 eV below r²SCAN+rVV10's, and its conduction-band bottom 0.04 eV below r²SCAN+rVV10's, whose gap is 2.66 eV with the supercell's settings. These values leave out spin–orbit coupling, which narrows the ground state's gap by 0.20 eV. Unless it is said below, a deep level stays put while those edges move, so its depth changes by that edge's shift.", "The level (0/−2) takes more than one electron at once (negative U), and there the charge −1 lies 0.21 eV higher.", "At a charge of −2, it has 2 K at 3.00 to 3.34 Å and 5 Na at 3.00 to 3.04 Å, and one K atom has moved 2.1 Å away from it. At a charge of 0, it has 2 Na at 2.81 to 3.30 Å, 2 Te at 2.88 to 3.19 Å and 3 K at 3.19 to 3.49 Å, and one Te atom has moved 0.7 Å away from it. At a charge of +1, with one unpaired electron and 76% of the atoms' spin on three Te, it has 2 Te at 2.88 to 3.09 Å, 3 Na at 2.98 to 3.38 Å and 2 K at 3.31 to 3.46 Å, and one Na atom has moved 1.7 Å away from it. At a charge of +2, it has 3 Te at 2.88 to 3.15 Å, 2 Na at 2.94 to 3.32 Å and 1 K at 3.26 Å, and one Na atom has moved 2.0 Å away from it.", "At a charge of −2 the defect can capture a hole from the valence-band top, which frees 2.35 eV. The atoms then rearrange, by 73.6 amu^½ Å in mass-weighted distance, and give 0.74 eV to phonons, so the emission peaks at 1.61 eV. Of that relaxation, 0.22 eV is the correction for the cell's size, mostly for the ions' polarisation beyond it. The motion and its forces are only those within the cell. An atom moves by 1.5 Å or more, so that distance is too long if a like site lies nearer. By the forces that set off that motion, the phonons' mean energy is 14 meV, and so the Huang–Rhys factor is 53. That makes the band 0.24 eV wide at half its height in the cold, and 0.47 eV at 300 K. The two states' parabolas cross 0.88 eV up, which is the classical barrier to capture without light. Any error in HSE06's gap passes into these energies. This capture is at the level (−1/−2), 2.35 eV above the valence-band top and 0.54 eV below the conduction-band bottom. That isn't among the levels above, since the state at a charge of −1 misses being stable by 0.21 eV where it comes nearest. In that state, with one unpaired electron and 76% of the atoms' spin on two Te, it has 2 Na at 2.84 to 3.02 Å, 3 K at 3.13 to 3.23 Å and 1 Te at 3.16 Å, and one Te atom has moved 0.9 Å away from it. One pair of parabolas doesn't describe so long a move, so the phonons' energy, the Huang–Rhys factor and the barrier can't be trusted. In our tests in GaN, this method's emission peaks were 0.15 to 0.9 eV too low.", "So near the valence-band top, and at so high a charge, (+2/+1) may not lie in the gap at all, given the error of the correction for the cell's size.", "The level (+2/+1) lies inside r²SCAN's own valence band, and would leave the gap if it moved with that edge to HSE06's. The level (+2/+1) lies so near the valence-band top that the charge +2 may not be stable. Each charge's spin was chosen in PBEsol, at a k-point that splits degenerate levels, so a higher one may be the true one. Only a few of its possible places were calculated, so a lower one may have been missed. At a charge of −2 and +2 it has pushed one K so far that it may have taken that atom's site, and left that atom as the interstitial. The two may then cost less apart. Only the nearest neighbours are listed, so longer bonds may be left out. HSE06 often makes so wide a gap too narrow, by a few tenths of an eV or, in the widest, by over 2 eV, so levels may lie further from one edge or both than is given, and one just inside the true gap may be missed. The edges' error also passes into the formation energies of charged states, and of those with a shallow or localised carrier.", "The remaining notes are on the crystal's structure and ground state.", "An estimate puts this formula's other structure higher. It rests on a stored DFT result in our DFT code's r²SCAN, shifted by a fit to the scale of our DFT code's r²SCAN+rVV10. Only the shift depends on a structure that a learned potential relaxed."]}, "run_times": {"this_property": ["Our DFT code, r²SCAN single point, 2 runs (12 atoms): 6 s (24 k-points) and 15 s (90 k-points) on 4 vCPUs (Intel Xeon).", "Our DFT code, r²SCAN single point with band energies (12 atoms, 24 k-points, bands at 54 k-points): 7 s on 16 vCPUs (Intel Xeon).", "Our DFT code, r²SCAN single point with band energies, 2 runs (12 atoms, bands at 4 k-points): 9 s (24 k-points) and 12 s (54 k-points) on 4 vCPUs (Intel Xeon).", "Our DFT code, HSE06 single point (12 atoms, 45 k-points): 58 s on 16 vCPUs (Intel Xeon).", "Our DFT code, r²SCAN DFPT Γ-point phonons, permittivity and Born charges with their ground state (12 atoms, 54 k-points, 360-point k-mesh for the field's response in a reduced basis): 7.0 min on 16 vCPUs (Intel Xeon).", "pydefect, finite-size charge corrections, 17 runs: 2 to 3 s each on 4 vCPUs (AMD EPYC), summing to 39 s.", "Its runs, timed or not, include those on the perfect crystal, and any on an element, but not those behind its hull of competing phases."]}}